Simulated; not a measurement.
{"formula": "LuCd", "space_group": "Pm-3m", "property": "relaxed structure and formation energy", "method": {"name": "r²SCAN", "program": "dft", "known_error": "On alloys and other crystals with few anions or none in our tests, it missed measured formation enthalpies by 0.05 eV per atom and volumes by 1.5% on average. Its competing phases and elements may have used one too. Put on one zero, their energies agreed within 0.13 meV per atom in nine of ten, but about one magnetic run in fifty ended in another state."}, "notes": ["A learned potential took the relaxation's first steps, and DFT finished it. No distortion of lower symmetry was looked for, except any that an order of spins or orbitals brings, so the crystal may be unstable against one.", "The hull is built from a list of measured and predicted phases of these elements, in the same method. Most of those were relaxed by a learned potential and then loosely by DFT, which in a few left the potential's cell as it was.", "The states at the Fermi level are averaged over about 0.1 eV.", "The formation energy is relative to hcp Lu (ferromagnetic in r²SCAN, unlike the real metal; the moments lower it by about 25 meV per atom) and hcp Cd.", "Our list of phases has no other structure of this formula, so none was compared."], "structure": {"cell": {"a": 3.643}, "sites": [["Lu", "1a", 0, 0, 0], ["Cd", "1b", 0.5, 0.5, 0.5]], "relaxed_in": "r²SCAN", "before_relaxation": {"source": "a calculated one from the Materials Project", "space_group": "Pm-3m", "cell": {"a": 3.641}, "sites": [["Lu", "1a", 0, 0, 0], ["Cd", "1b", 0.5, 0.5, 0.5]]}}, "values": {"formation_energy_eV_per_atom": -0.324, "energy_above_hull_meV_per_atom": 0, "cohesive_energy_eV_per_atom": 3.02, "band_gap_eV": 0.0, "states_at_fermi_level_per_eV_per_atom": 0.6, "unenhanced_sommerfeld_coefficient_mJ_per_K2_per_mol_of_atoms": 1.42, "density_g_per_cm3": 9.87, "volume_Å3_per_atom": 24.17, "magnetic_order": "none", "dimensions_of_bonding": 3, "is_polar": false, "nearest_neighbours_Å": {"Lu–Cd": 3.15}, "neighbours": {"Lu": "8 Cd at 3.15 Å and 6 Lu at 3.64 Å", "Cd": "8 Lu at 3.15 Å and 6 Cd at 3.64 Å"}, "lowest_mixture_of_other_formulas": [{"formula": "LuCd2", "space_group": "P6/mmm", "share_of_atoms": 0.75, "formation_energy_eV_per_atom": -0.292, "structure_is_from": "the Materials Project"}, {"formula": "Lu", "share_of_atoms": 0.25}], "energy_above_that_mixture_meV_per_atom": -104}, "notes_on_the_results": {"notes": ["The relaxed crystal is itself among the listed phases, one from the Materials Project, and the Materials Project or the COD lists a sample in its space group.", "No lower state came from starting with parallel or opposed spins."]}, "run_times": {"relaxation_and_ground_state": ["r²SCAN single point, 8 runs: from 4 s (2 atoms, 1,024 k-points, light settings) to 10 s (4 atoms, 512 k-points, spin-polarised, light settings) on 4 vCPUs (AMD EPYC), summing to 52 s.", "r²SCAN relaxation, 2 runs (2 atoms): 7 s (2,048 k-points, 4 steps) and 8 s (4,394 k-points, 2 steps) on 4 vCPUs (AMD EPYC).", "r²SCAN single point with band energies (2 atoms, 11×11×11 k-mesh, bands at 176 k-points): 5 s on 4 vCPUs (AMD EPYC).", "Together these used 4.8 vCPU-minutes."]}}